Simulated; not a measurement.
{"formula": "Er3O2F5", "space_group": "Pnma", "property": "infrared spectrum", "method": {"name": "r²SCAN, from the harmonic vibrations at Γ and the Born charges", "program": "our DFT code", "known_error": "In our tests of r²SCAN on 200 measured infrared and Raman lines of 41 crystals, half of the frequencies were within 1.6% and nine in ten within 7%, soft ones worst, but no intensity was compared with a measurement; none of those tests used our PAW files with 4f in the core."}, "notes": ["By symmetry, the optical modes are 16Ag + 14B1g + 16B2g + 14B3g, seen in Raman spectra alone; 15B1u + 13B2u + 15B3u, seen in infrared spectra alone; and 14Au, seen in neither.", "Only a few kinds of bond are examined in naming a mode's motion, so it may also stretch others.", "The lines are at their harmonic, transverse frequencies. Stability away from Γ wasn't calculated. Intensities are areas, averaged over directions and for a mole of the formula as it's written. A relative one has the largest as 100, and is null where symmetry forbids the line. Brackets give the direction of the field that is absorbed. Only the main shares of the kinetic energy are given.", "The remaining notes are on the crystal's structure and ground state.", "Er is calculated as trivalent, with its 4f electrons held in the core, so their moment and levels are left out. Its PAW file is pslibrary's, regenerated with an added f projector that was set by agreement with VASP.", "The gap in r²SCAN is usually too narrow, but the 4f levels that are left out, above all Pr's and Tb's, can really lie inside a wide gap, and make the real one narrower still."], "values": {"infrared_active_lines": 43, "strongest_line_cm-1": 248, "its_intensity_km_per_mol": 435, "total_intensity_km_per_mol": 3994, "highest_polar_longitudinal_frequency_cm-1": 627, "lines": [{"frequency_cm-1": 38, "symmetry": "Au", "relative_intensity": null, "raman_active": false, "kinetic_energy": "Er 78%, F 22%"}, {"frequency_cm-1": 42, "symmetry": "Ag", "relative_intensity": null, "raman_active": true, "kinetic_energy": "Er 84%"}, {"frequency_cm-1": 49, "symmetry": "B2g", "relative_intensity": null, "raman_active": true, "kinetic_energy": "Er 83%"}, {"frequency_cm-1": 63, "symmetry": "B2u (∥ b)", "relative_intensity": 7, "raman_active": false, "kinetic_energy": "Er 64%, F 34%"}, {"frequency_cm-1": 66, "symmetry": "B3g", "relative_intensity": null, "raman_active": true, "kinetic_energy": "Er 82%, F 18%"}, {"frequency_cm-1": 76, "symmetry": "B1g", "relative_intensity": null, "raman_active": true, "kinetic_energy": "Er 69%, F 28%"}, {"frequency_cm-1": 77, "symmetry": "B2u (∥ b)", "relative_intensity": 21, "raman_active": false, "kinetic_energy": "F 70%, Er 30%"}, {"frequency_cm-1": 86, "symmetry": "B1g", "relative_intensity": null, "raman_active": true, "kinetic_energy": "Er 69%, F 28%"}, {"frequency_cm-1": 92, "symmetry": "B3u (∥ a)", "relative_intensity": 0, "raman_active": false, "kinetic_energy": "Er 75%, F 24%"}, {"frequency_cm-1": 100, "symmetry": "B1u (∥ c)", "relative_intensity": 0, "raman_active": false, "kinetic_energy": "Er 88%"}, {"frequency_cm-1": 100, "symmetry": "Au", "relative_intensity": null, "raman_active": false, "kinetic_energy": "Er 74%, F 22%"}, {"frequency_cm-1": 101, "symmetry": "B3g", "relative_intensity": null, "raman_active": true, "kinetic_energy": "Er 71%, F 23%"}, {"frequency_cm-1": 103, "symmetry": "B2g", "relative_intensity": null, "raman_active": true, "kinetic_energy": "Er 94%"}, {"frequency_cm-1": 112, "symmetry": "Ag", "relative_intensity": null, "raman_active": true, "kinetic_energy": "F 57%, Er 42%"}, {"frequency_cm-1": 115, "symmetry": "B3u (∥ a)", "relative_intensity": 2, "raman_active": false, "kinetic_energy": "Er 79%, F 20%"}, {"frequency_cm-1": 129, "symmetry": "Ag", "relative_intensity": null, "raman_active": true, "kinetic_energy": "Er 86%"}, {"frequency_cm-1": 132, "symmetry": "B1g", "relative_intensity": null, "raman_active": true, "kinetic_energy": "F 49%, Er 46%"}, {"frequency_cm-1": 134, "symmetry": "B2g", "relative_intensity": null, "raman_active": true, "kinetic_energy": "Er 86%"}, {"frequency_cm-1": 135, "symmetry": "B1g", "relative_intensity": null, "raman_active": true, "kinetic_energy": "F 63%, Er 36%"}, {"frequency_cm-1": 138, "symmetry": "B1u (∥ c)", "relative_intensity": 0, "raman_active": false, "kinetic_energy": "Er 93%"}, {"frequency_cm-1": 138, "symmetry": "B3g", "relative_intensity": null, "raman_active": true, "kinetic_energy": "Er 98%"}, {"frequency_cm-1": 138, "symmetry": "Au", "relative_intensity": null, "raman_active": false, "kinetic_energy": "Er 97%"}, {"frequency_cm-1": 140, "symmetry": "B2u (∥ b)", "relative_intensity": 0, "raman_active": false, "kinetic_energy": "Er 50%, F 48%"}, {"frequency_cm-1": 140, "symmetry": "Ag", "relative_intensity": null, "raman_active": true, "kinetic_energy": "Er 83%, F 17%"}, {"frequency_cm-1": 142, "symmetry": "B1u (∥ c)", "relative_intensity": 0, "raman_active": false, "kinetic_energy": "Er 91%"}, {"frequency_cm-1": 142, "symmetry": "B3u (∥ a)", "relative_intensity": 0, "raman_active": false, "kinetic_energy": "F 66%, Er 32%"}, {"frequency_cm-1": 146, "symmetry": "B3u (∥ a)", "relative_intensity": 1, "raman_active": false, "kinetic_energy": "Er 90%"}, {"frequency_cm-1": 152, "symmetry": "B2g", "relative_intensity": null, "raman_active": true, "kinetic_energy": "Er 80%, F 20%"}, {"frequency_cm-1": 159, "symmetry": "Au", "relative_intensity": null, "raman_active": false, "kinetic_energy": "Er 55%, F 42%"}, {"frequency_cm-1": 160, "symmetry": "Ag", "relative_intensity": null, "raman_active": true, "kinetic_energy": "Er 62%, F 37%"}, {"frequency_cm-1": 172, "symmetry": "B1g", "relative_intensity": null, "raman_active": true, "kinetic_energy": "Er 66%, F 31%"}, {"frequency_cm-1": 172, "symmetry": "B3g", "relative_intensity": null, "raman_active": true, "kinetic_energy": "F 55%, Er 43%"}, {"frequency_cm-1": 175, "symmetry": "B1u (∥ c)", "relative_intensity": 4, "raman_active": false, "kinetic_energy": "F 86%"}, {"frequency_cm-1": 185, "symmetry": "Au", "relative_intensity": null, "raman_active": false, "kinetic_energy": "F 85%"}, {"frequency_cm-1": 191, "symmetry": "B2g", "relative_intensity": null, "raman_active": true, "kinetic_energy": "F 64%, Er 35%"}, {"frequency_cm-1": 192, "symmetry": "B3g", "relative_intensity": null, "raman_active": true, "kinetic_energy": "Er 77%, F 21%"}, {"frequency_cm-1": 192, "symmetry": "B2u (∥ b)", "relative_intensity": 25, "raman_active": false, "kinetic_energy": "Er 51%, F 49%"}, {"frequency_cm-1": 194, "symmetry": "Ag", "relative_intensity": null, "raman_active": true, "kinetic_energy": "F 63%, Er 35%"}, {"frequency_cm-1": 197, "symmetry": "B3u (∥ a)", "relative_intensity": 48, "raman_active": false, "kinetic_energy": "F 77%, Er 23%"}, {"frequency_cm-1": 201, "symmetry": "Au", "relative_intensity": null, "raman_active": false, "kinetic_energy": "Er 62%, F 36%"}, {"frequency_cm-1": 202, "symmetry": "B1u (∥ c)", "relative_intensity": 9, "raman_active": false, "kinetic_energy": "F 69%, Er 30%"}, {"frequency_cm-1": 203, "symmetry": "Ag", "relative_intensity": null, "raman_active": true, "kinetic_energy": "Er 68%, F 31%"}, {"frequency_cm-1": 205, "symmetry": "B2u (∥ b)", "relative_intensity": 6, "raman_active": false, "kinetic_energy": "Er 71%, F 29%"}, {"frequency_cm-1": 208, "symmetry": "B2g", "relative_intensity": null, "raman_active": true, "kinetic_energy": "Er 75%, F 25%"}, {"frequency_cm-1": 214, "symmetry": "B1g", "relative_intensity": null, "raman_active": true, "kinetic_energy": "Er 73%, F 27%"}, {"frequency_cm-1": 216, "symmetry": "B1u (∥ c)", "relative_intensity": 7, "raman_active": false, "kinetic_energy": "Er 72%, F 28%"}, {"frequency_cm-1": 217, "symmetry": "B3u (∥ a)", "relative_intensity": 14, "raman_active": false, "kinetic_energy": "Er 68%, F 31%"}, {"frequency_cm-1": 222, "symmetry": "B2u (∥ b)", "relative_intensity": 16, "raman_active": false, "kinetic_energy": "F 76%, Er 24%", "motion": "stretches Er–F"}, {"frequency_cm-1": 229, "symmetry": "B3g", "relative_intensity": null, "raman_active": true, "kinetic_energy": "F 94%"}, {"frequency_cm-1": 231, "symmetry": "B1g", "relative_intensity": null, "raman_active": true, "kinetic_energy": "F 82%", "motion": "stretches Er–F"}, {"frequency_cm-1": 231, "symmetry": "B3u (∥ a)", "relative_intensity": 0, "raman_active": false, "kinetic_energy": "F 79%, Er 20%"}, {"frequency_cm-1": 232, "symmetry": "Ag", "relative_intensity": null, "raman_active": true, "kinetic_energy": "F 85%"}, {"frequency_cm-1": 239, "symmetry": "B2g", "relative_intensity": null, "raman_active": true, "kinetic_energy": "F 74%, Er 22%"}, {"frequency_cm-1": 248, "symmetry": "B1u (∥ c)", "relative_intensity": 100, "raman_active": false, "kinetic_energy": "F 77%, Er 16%"}, {"frequency_cm-1": 251, "symmetry": "Au", "relative_intensity": null, "raman_active": false, "kinetic_energy": "F 95%"}, {"frequency_cm-1": 254, "symmetry": "B2g", "relative_intensity": null, "raman_active": true, "kinetic_energy": "F 85%"}, {"frequency_cm-1": 254, "symmetry": "B3u (∥ a)", "relative_intensity": 0, "raman_active": false, "kinetic_energy": "F 93%", "motion": "stretches Er–F"}, {"frequency_cm-1": 259, "symmetry": "B3g", "relative_intensity": null, "raman_active": true, "kinetic_energy": "F 89%"}, {"frequency_cm-1": 259, "symmetry": "B2u (∥ b)", "relative_intensity": 0, "raman_active": false, "kinetic_energy": "F 93%", "motion": "stretches Er–F"}, {"frequency_cm-1": 269, "symmetry": "B2g", "relative_intensity": null, "raman_active": true, "kinetic_energy": "F 95%", "motion": "stretches Er–F"}, {"frequency_cm-1": 270, "symmetry": "Ag", "relative_intensity": null, "raman_active": true, "kinetic_energy": "F 91%", "motion": "stretches Er–F"}, {"frequency_cm-1": 271, "symmetry": "B1u (∥ c)", "relative_intensity": 2, "raman_active": false, "kinetic_energy": "F 93%", "motion": "stretches Er–F"}, {"frequency_cm-1": 275, "symmetry": "B3g", "relative_intensity": null, "raman_active": true, "kinetic_energy": "F 87%", "motion": "stretches Er–F"}, {"frequency_cm-1": 280, "symmetry": "Au", "relative_intensity": null, "raman_active": false, "kinetic_energy": "F 87%", "motion": "stretches Er–F"}, {"frequency_cm-1": 296, "symmetry": "B1g", "relative_intensity": null, "raman_active": true, "kinetic_energy": "F 96%", "motion": "stretches Er–F"}, {"frequency_cm-1": 299, "symmetry": "B3u (∥ a)", "relative_intensity": 33, "raman_active": false, "kinetic_energy": "F 93%", "motion": "stretches Er–F"}, {"frequency_cm-1": 306, "symmetry": "Ag", "relative_intensity": null, "raman_active": true, "kinetic_energy": "F 97%", "motion": "stretches Er–F"}, {"frequency_cm-1": 315, "symmetry": "Au", "relative_intensity": null, "raman_active": false, "kinetic_energy": "F 73%, O 26%", "motion": "stretches Er–F"}, {"frequency_cm-1": 322, "symmetry": "B3g", "relative_intensity": null, "raman_active": true, "kinetic_energy": "F 84%", "motion": "stretches Er–F"}, {"frequency_cm-1": 327, "symmetry": "B1u (∥ c)", "relative_intensity": 14, "raman_active": false, "kinetic_energy": "F 94%", "motion": "stretches Er–F"}, {"frequency_cm-1": 330, "symmetry": "B2u (∥ b)", "relative_intensity": 77, "raman_active": false, "kinetic_energy": "O 65%, F 30%", "motion": "stretches Er–O and Er–F"}, {"frequency_cm-1": 331, "symmetry": "B2g", "relative_intensity": null, "raman_active": true, "kinetic_energy": "F 96%", "motion": "stretches Er–F"}, {"frequency_cm-1": 331, "symmetry": "B1g", "relative_intensity": null, "raman_active": true, "kinetic_energy": "F 80%"}, {"frequency_cm-1": 335, "symmetry": "Au", "relative_intensity": null, "raman_active": false, "kinetic_energy": "F 96%", "motion": "stretches Er–F"}, {"frequency_cm-1": 340, "symmetry": "B3u (∥ a)", "relative_intensity": 78, "raman_active": false, "kinetic_energy": "O 77%, F 20%", "motion": "stretches Er–O"}, {"frequency_cm-1": 340, "symmetry": "B1u (∥ c)", "relative_intensity": 14, "raman_active": false, "kinetic_energy": "F 95%", "motion": "stretches Er–F"}, {"frequency_cm-1": 341, "symmetry": "Ag", "relative_intensity": null, "raman_active": true, "kinetic_energy": "O 75%, F 21%", "motion": "stretches Er–O"}, {"frequency_cm-1": 342, "symmetry": "B2u (∥ b)", "relative_intensity": 26, "raman_active": false, "kinetic_energy": "F 90%"}, {"frequency_cm-1": 347, "symmetry": "B1g", "relative_intensity": null, "raman_active": true, "kinetic_energy": "O 58%, F 40%", "motion": "stretches Er–O and Er–F"}, {"frequency_cm-1": 356, "symmetry": "B2u (∥ b)", "relative_intensity": 69, "raman_active": false, "kinetic_energy": "F 59%, O 36%", "motion": "stretches Er–F"}, {"frequency_cm-1": 358, "symmetry": "Ag", "relative_intensity": null, "raman_active": true, "kinetic_energy": "F 93%", "motion": "stretches Er–F"}, {"frequency_cm-1": 362, "symmetry": "B3u (∥ a)", "relative_intensity": 55, "raman_active": false, "kinetic_energy": "F 91%", "motion": "stretches Er–F"}, {"frequency_cm-1": 375, "symmetry": "B3g", "relative_intensity": null, "raman_active": true, "kinetic_energy": "O 56%, F 44%", "motion": "stretches Er–O and Er–F"}, {"frequency_cm-1": 375, "symmetry": "B2g", "relative_intensity": null, "raman_active": true, "kinetic_energy": "F 79%, O 19%", "motion": "stretches Er–F"}, {"frequency_cm-1": 379, "symmetry": "B1u (∥ c)", "relative_intensity": 76, "raman_active": false, "kinetic_energy": "F 81%, O 16%", "motion": "stretches Er–F"}, {"frequency_cm-1": 386, "symmetry": "B1g", "relative_intensity": null, "raman_active": true, "kinetic_energy": "F 91%", "motion": "stretches Er–F"}, {"frequency_cm-1": 387, "symmetry": "Au", "relative_intensity": null, "raman_active": false, "kinetic_energy": "O 54%, F 42%", "motion": "stretches Er–F and Er–O"}, {"frequency_cm-1": 387, "symmetry": "Ag", "relative_intensity": null, "raman_active": true, "kinetic_energy": "F 90%", "motion": "stretches Er–F"}, {"frequency_cm-1": 390, "symmetry": "B3g", "relative_intensity": null, "raman_active": true, "kinetic_energy": "F 79%, O 16%", "motion": "stretches Er–F"}, {"frequency_cm-1": 391, "symmetry": "B2g", "relative_intensity": null, "raman_active": true, "kinetic_energy": "F 93%", "motion": "stretches Er–F"}, {"frequency_cm-1": 412, "symmetry": "B2u (∥ b)", "relative_intensity": 1, "raman_active": false, "kinetic_energy": "O 66%, F 33%", "motion": "stretches Er–O"}, {"frequency_cm-1": 415, "symmetry": "B1g", "relative_intensity": null, "raman_active": true, "kinetic_energy": "O 66%, F 32%", "motion": "stretches Er–O"}, {"frequency_cm-1": 416, "symmetry": "B3u (∥ a)", "relative_intensity": 45, "raman_active": false, "kinetic_energy": "F 50%, O 49%", "motion": "stretches Er–F and Er–O"}, {"frequency_cm-1": 420, "symmetry": "Au", "relative_intensity": null, "raman_active": false, "kinetic_energy": "O 55%, F 44%", "motion": "stretches Er–F and Er–O"}, {"frequency_cm-1": 421, "symmetry": "Ag", "relative_intensity": null, "raman_active": true, "kinetic_energy": "F 51%, O 47%", "motion": "stretches Er–F and Er–O"}, {"frequency_cm-1": 425, "symmetry": "B1u (∥ c)", "relative_intensity": 50, "raman_active": false, "kinetic_energy": "F 85%", "motion": "stretches Er–F"}, {"frequency_cm-1": 429, "symmetry": "B2g", "relative_intensity": null, "raman_active": true, "kinetic_energy": "F 85%", "motion": "stretches Er–F"}, {"frequency_cm-1": 430, "symmetry": "B3g", "relative_intensity": null, "raman_active": true, "kinetic_energy": "O 51%, F 48%", "motion": "stretches Er–F and Er–O"}, {"frequency_cm-1": 453, "symmetry": "B2u (∥ b)", "relative_intensity": 0, "raman_active": false, "kinetic_energy": "O 52%, F 46%", "motion": "stretches Er–F and Er–O"}, {"frequency_cm-1": 455, "symmetry": "B1g", "relative_intensity": null, "raman_active": true, "kinetic_energy": "F 49%, O 48%", "motion": "stretches Er–F and Er–O"}, {"frequency_cm-1": 466, "symmetry": "B3u (∥ a)", "relative_intensity": 55, "raman_active": false, "kinetic_energy": "F 49%, O 47%", "motion": "stretches Er–F and Er–O"}, {"frequency_cm-1": 468, "symmetry": "Ag", "relative_intensity": null, "raman_active": true, "kinetic_energy": "O 57%, F 41%", "motion": "stretches Er–F and Er–O"}, {"frequency_cm-1": 471, "symmetry": "B3u (∥ a)", "relative_intensity": 9, "raman_active": false, "kinetic_energy": "F 79%", "motion": "stretches Er–F"}, {"frequency_cm-1": 485, "symmetry": "B1u (∥ c)", "relative_intensity": 0, "raman_active": false, "kinetic_energy": "O 79%, F 21%", "motion": "stretches Er–O"}, {"frequency_cm-1": 488, "symmetry": "B2g", "relative_intensity": null, "raman_active": true, "kinetic_energy": "O 78%, F 21%", "motion": "stretches Er–O"}, {"frequency_cm-1": 493, "symmetry": "B3g", "relative_intensity": null, "raman_active": true, "kinetic_energy": "O 57%, F 43%", "motion": "stretches Er–O and Er–F"}, {"frequency_cm-1": 496, "symmetry": "Au", "relative_intensity": null, "raman_active": false, "kinetic_energy": "O 56%, F 44%", "motion": "stretches Er–O and Er–F"}, {"frequency_cm-1": 540, "symmetry": "B2u (∥ b)", "relative_intensity": 33, "raman_active": false, "kinetic_energy": "O 68%, F 29%", "motion": "stretches Er–O"}, {"frequency_cm-1": 547, "symmetry": "B2g", "relative_intensity": null, "raman_active": true, "kinetic_energy": "O 74%, F 26%", "motion": "stretches Er–O"}, {"frequency_cm-1": 548, "symmetry": "B1u (∥ c)", "relative_intensity": 5, "raman_active": false, "kinetic_energy": "O 73%, F 26%", "motion": "stretches Er–O"}, {"frequency_cm-1": 587, "symmetry": "Au", "relative_intensity": null, "raman_active": false, "kinetic_energy": "O 90%", "motion": "stretches Er–O"}, {"frequency_cm-1": 588, "symmetry": "B1g", "relative_intensity": null, "raman_active": true, "kinetic_energy": "O 86%", "motion": "stretches Er–O"}, {"frequency_cm-1": 591, "symmetry": "B3g", "relative_intensity": null, "raman_active": true, "kinetic_energy": "O 86%", "motion": "stretches Er–O"}, {"frequency_cm-1": 606, "symmetry": "B3u (∥ a)", "relative_intensity": 9, "raman_active": false, "kinetic_energy": "O 94%", "motion": "stretches Er–O"}, {"frequency_cm-1": 607, "symmetry": "Ag", "relative_intensity": null, "raman_active": true, "kinetic_energy": "O 94%", "motion": "stretches Er–O"}, {"frequency_cm-1": 611, "symmetry": "B1u (∥ c)", "relative_intensity": 3, "raman_active": false, "kinetic_energy": "O 95%", "motion": "stretches Er–O"}, {"frequency_cm-1": 614, "symmetry": "B2g", "relative_intensity": null, "raman_active": true, "kinetic_energy": "O 92%", "motion": "stretches Er–O"}]}, "structure": {"cell": {"a": 5.557, "b": 16.897, "c": 5.294}, "sites": [["Er", "4c", 0.2383, 0.25, 0.0415], ["Er", "8d", 0.1737, 0.0972, 0.4622], ["O", "8d", 0.0378, 0.6684, 0.7973], ["F", "4c", 0.1134, 0.25, 0.6385], ["F", "8d", 0.115, 0.5137, 0.7158], ["F", "8d", 0.1646, 0.6261, 0.3269]], "relaxed_in": "r²SCAN", "starting_structure": "a calculated one from the Materials Project"}, "ground_state": {"method": "r²SCAN", "program": "our DFT code", "energy_above_hull_meV_per_atom": 0, "magnetic_order_without_4f_moments": "none"}, "notes_on_the_results": {"notes": ["The Born charges, as means over directions and each element's atoms, are 3.64 for Er, −2.18 for O and −1.31 for F. A line's dipole needn't follow from the mean Born charges, since their principal values run from −2.71 to −1.76 for O and from −1.99 to −0.75 for F."]}, "run_times": {"this_property": ["Our DFT code, r²SCAN DFPT Γ-point phonons, permittivity and Born charges with their ground state (40 atoms, 18 k-points): 13 min on 16 vCPUs (AMD EPYC)."]}}